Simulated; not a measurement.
{"formula": "AgMn(PO4)2", "space_group": "C2/m", "property": "refractive index and optical absorption", "method": {"name": "r²SCAN+U by independent particles, moved to HSE06's gap, without excitons, local fields, phonons or spin–orbit coupling", "program": "our DFT code", "known_error": "We have no test on magnets, and in our tests on 54 other crystals with direct gaps over 1.2 eV, it missed the refractive index measured below the gap by 3% on average."}, "notes": ["HSE06 can hold up moments and open a false gap in a compound that is really a metal, as many with one d electron or a mixed valence are.", "The onsets share the error of HSE06's gap. In our tests on 44 magnetic insulators of 3d metals, HSE06 missed the measured gap, mostly an edge of absorption, by 0.7 eV on average, and was usually too wide.", "The remaining notes are on the crystal's structure and ground state.", "r²SCAN+U can choose the wrong magnetic order, or give one to a crystal that really has none."], "caution": "Some of these results are doubtful; see the notes after them.", "structure": {"cell": {"a": 7.857, "b": 5.169, "c": 6.829, "beta": 93.26}, "sites": [["Ag", "2a", 0, 0, 0], ["Mn", "2c", 0, 0, 0.5], ["P", "4i", 0.3451, 0, 0.2826], ["O", "4i", 0.2299, 0, 0.4546], ["O", "4i", 0.2585, 0, 0.0793], ["O", "8j", 0.0374, 0.2556, 0.7007]], "relaxed_in": "r²SCAN+U (U = 1.7 eV on Mn)", "starting_structure": "a calculated one, made by putting other elements into a structure from the Materials Project or the Crystallography Open Database and relaxing it with the learned potential PET-OMat"}, "values": {"refractive_index_at_long_wavelengths": 2.17, "electronic_permittivity": 4.71, "refractive_index_at_589_nm": 2.51, "refractive_index_at_589_nm_by_polarisation": {"at 40° from a": 2.28, "along b": 2.32, "at 43° from c": 2.87}, "birefringence_at_long_wavelengths": 0.277, "birefringence_at_589_nm": 0.591, "abbe_number": null, "onset_of_direct_absorption_at_1_per_μm_eV": 2.13, "onset_above_band_gap_eV": 0.37, "onset_of_direct_absorption_at_10_per_μm_eV": 2.36, "direct_absorption_at_589_nm_per_μm": 0.81, "efficiency_of_an_ideal_solar_cell_0.5_μm_thick_by_direct_absorption_percent": 18.2}, "ground_state": {"method": "r²SCAN+U", "program": "our DFT code", "energy_above_hull_meV_per_atom": 16, "magnetic_order": "antiferromagnetic"}, "repeats": [{"of": "an absorption spectrum", "report": ["Where the record gives no value, any figure that this repeat has for it isn't a value either.", "Optical spectrum by independent particles, in VASP with r²SCAN+U, on the structure that r²SCAN+U relaxed in our DFT code, without excitons, local fields, phonons or spin–orbit coupling. It takes from our DFT code what the highest bands add to ε₁. VASP's own direct gap at our DFT code's k-point is 0.45 eV, against 0.45 in our DFT code. VASP's spectrum is moved to the first run's gaps in HSE06, which weren't repeated here. VASP's usual k-meshes left some of the spectrum's values unsettled, so they are all from a denser run.", "It gives: Kane energy of the transition across the least direct gap, 0.00 eV; photon energy at which absorption reaches 1 per μm, 2.13 eV; height of the onset of absorption above the band gap, 0.36 eV; absorption coefficient at 589 nm, 0.84 per μm; spread of the onset of absorption between polarisations, 0.12 eV; refractive index at 589 nm, 2.48; electronic permittivity by independent particles, 4.70; long-wave birefringence by independent particles, 0.269; limiting solar efficiency of a film 500 nm thick, 18.1%.", "What follows moves so much on a coarser k-mesh that VASP's result doesn't count as converged, and so it is set aside: birefringence at 589 nm, 0.542 (0.528 on the coarser)."]}], "notes_on_the_results": {"notes": ["Every transition is moved up by 1.31 eV, which makes the least direct gap 1.77 eV, as in HSE06. That is also its band gap.", "The transition across r²SCAN+U's least direct gap is forbidden or nearly so: its Kane energy 2|p|²/m is under 0.01 eV. No transition at that point up to 3.0 eV higher has a mean Kane energy of 1 eV.", "Direct absorption that is under 1 per μm, but can still matter in a thick piece, begins at the least direct gap of 1.77 eV.", "Some polarisation reaches 1 per μm at 2.08 eV, and at 2.20 eV all of them do, a spread of 0.12 eV. The first polarisation lies along b and the last at 30° from a, 90° apart.", "Up to 9 eV, the mean ε₂, smoothed, has peaks of 1.7 at 2.4 eV, 5.4 at 3.3 eV, 4.2 at 4.4 eV and 1.6 at 7.3 eV.", "Light of 589 nm lies above the direct gap, so the index there is the real part of a complex one, which we haven't tested and which can change fast with the wavelength. The mean index rises by 0.0806 from 656 to 486 nm, for an Abbe number of 18.8, which doesn't count, since the crystal absorbs at or near those wavelengths.", "Sunlight (AM1.5G) offers 20.6 mA/cm² above the band gap of 1.77 eV, of which a film 500 nm thick on a mirror, with no reflection at its front, absorbs 13.6. With only the radiative loss of a perfect absorber with that gap, a film's efficiency would be 18.2%. That is as uncertain as the absorption near the edge.", "The shift exceeds the gap that it corrects, so the strength of the absorption near the edge is uncertain. Where that absorption is strong, the index is uncertain too, even at long wavelengths. In a magnet one shift for all transitions is crude, and those within an ion's own shell, which colour many such crystals, are missing.", "The remaining notes are on the crystal's structure and ground state.", "The crystal has moments on Ag, which has no U, and in our tests on such compounds the gap in r²SCAN+U was typically a third of HSE06's."]}, "run_times": {"this_property": ["Our DFT code, HSE06 single point with band energies (24 atoms, 24 k-points, bands at 4 k-points, spin-polarised): 52 s on 16 vCPUs (AMD EPYC).", "Our DFT code, r²SCAN+U single point with independent-particle optics, 2 runs (24 atoms, 144 k-points, spin-polarised): 31 s (1 k-point for the optics, 38 empty bands) and 13 min (74 empty bands) on 16 vCPUs (AMD EPYC).", "Together these used 3.8 vCPU-hours."]}}